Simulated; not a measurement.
{"formula": "C4H6CuO6", "space_group": "P2_1/c", "property": "electric field gradients and quadrupole couplings", "method": {"name": "r²SCAN+rVV10", "program": "dft", "known_error": "In our tests on 74 crystals, none a known magnet or with a U, 83 quadrupole couplings lay typically 10% from the measured ones, but small ones can be far off, and in four salts with nearly degenerate d orbitals Fe's Mössbauer splittings were mostly 1.6 to 3 times too large."}, "notes": ["The gradients are for atoms at rest. Vzz is the tensor's principal value of largest size. A coupling is the size of eQVzz/h, for the isotope's tabulated quadrupole moment Q (Stone, IAEA, INDC(NDS)-0833, 2021). A site's number counts its element's sites in the structure's order.", "The gradients are those of the magnetic state, whose order, uneven filling of the orbitals or slight distortion can give a site a gradient or an asymmetry that the structure's symmetry forbids. Where it makes a site's atoms differ, the largest is given. An NQR line leaves out the hyperfine field of that order, which would split it.", "Our tests had no ²H. Where water or a CH₃, NH₃ or NH₄ group turns, a measured coupling is an average, and can be far smaller.", "The remaining notes are on the crystal's structure and ground state.", "r²SCAN binds monovalent Cu in oxides too weakly against divalent Cu and the metal, by about 0.1 eV for each Cu atom in our test against measurement. So it makes Cu₂O unstable against CuO and Cu, though the real one is stable.", "Without a U, the gap in r²SCAN+rVV10 of a compound with moments on an open d shell can be several times too narrow.", "r²SCAN+rVV10 can choose the wrong magnetic order, or give one to a crystal that really has none."], "caution": "Some of these results are doubtful; see the notes after them.", "structure": {"cell": {"a": 4.889, "b": 8.949, "c": 7.256, "beta": 107.62}, "sites": [["Cu", "2a", 0, 0, 0], ["H", "4e", 0.2565, 0.1395, 0.6138], ["H", "4e", 0.3875, 0.1697, 0.4147], ["H", "4e", 0.5286, 0.125, 0.1409], ["C", "4e", 0.059, 0.7164, 0.1401], ["C", "4e", 0.2457, 0.2144, 0.4923], ["O", "4e", 0.1613, 0.5999, 0.2309], ["O", "4e", 0.2021, 0.6633, 0.6531], ["O", "4e", 0.3226, 0.1368, 0.0543]], "relaxed_in": "r²SCAN+rVV10", "starting_structure": "a measured one from the Crystallography Open Database"}, "values": {"sites": {"Cu": {"Vzz_1e21_V_per_m2": -14.7, "asymmetry": 0.35, "Vzz_axis": "at 89° to its shortest bond (to O)", "isotope": "63Cu", "quadrupole_coupling_size_MHz": 78.3, "highest_NQR_line_MHz": 40.0}, "H1": {"Vzz_1e21_V_per_m2": 2.57, "asymmetry": 0.08, "isotope": "2H", "quadrupole_coupling_size_MHz": 0.178, "highest_NQR_line_MHz": 0.137}, "H2": {"Vzz_1e21_V_per_m2": 2.68, "asymmetry": 0.08, "isotope": "2H", "quadrupole_coupling_size_MHz": 0.185, "highest_NQR_line_MHz": 0.143}, "H3": {"Vzz_1e21_V_per_m2": 2.1, "asymmetry": 0.23, "isotope": "2H", "quadrupole_coupling_size_MHz": 0.145, "highest_NQR_line_MHz": 0.117}, "C1": {"Vzz_1e21_V_per_m2": 3.96, "asymmetry": 0.45}, "C2": {"Vzz_1e21_V_per_m2": 4.15, "asymmetry": 0.24}, "O1": {"Vzz_1e21_V_per_m2": -11.2, "asymmetry": 0.7, "isotope": "17O", "quadrupole_coupling_size_MHz": 6.94, "highest_NQR_line_MHz": 1.93}, "O2": {"Vzz_1e21_V_per_m2": 9.66, "asymmetry": 0.88, "isotope": "17O", "quadrupole_coupling_size_MHz": 5.98, "highest_NQR_line_MHz": 1.61}, "O3": {"Vzz_1e21_V_per_m2": -17.4, "asymmetry": 0.72, "isotope": "17O", "quadrupole_coupling_size_MHz": 10.7, "highest_NQR_line_MHz": 2.98}}}, "ground_state": {"method": "r²SCAN+rVV10", "program": "dft", "energy_above_hull_meV_per_atom": 156, "magnetic_order": "ferromagnetic", "kind_of_order_is_decided_in_this_method": false}, "notes_on_the_results": {"notes": ["By Löwdin's projections, Cu's d orbitals hold 9.25 electrons, and dxy + dx²−y² − (dxz + dyz)/2 − dz² is −0.65, with z along the axis of Vzz. These counts move charge from anions to cations, so they compare only between sites with like neighbours, and to about 0.03 electron. A positive imbalance makes Vzz more positive, but uneven p orbitals, which aren't counted, often outweigh it.", "Where the asymmetry is near 1, Vzz's sign and axis say little.", "The remaining notes are on the crystal's structure and ground state.", "Its volume ends 8% smaller and its cell's c ends 9% shorter than in the measured structure from which it began. The calculation leaves out thermal and zero-point expansion.", "The magnetic order is undecided, since the lowest states are too close to rank with confidence.", "The gap depends on the order: in r²SCAN+rVV10 and on the same k-points, another state, with opposed spins and no net moment, has a gap that is 0.06 eV wider."]}, "run_times": {"this_property": ["r²SCAN+rVV10 single point with electric field gradients (34 atoms, 144 k-points, spin-polarised): 54 s on 16 vCPUs (Intel Xeon).", "r²SCAN+rVV10 single point (34 atoms, 144 k-points, spin-polarised): 35 s on 16 vCPUs (AMD EPYC).", "Together these used 24 vCPU-minutes."]}}